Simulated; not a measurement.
{"formula": "MgRu2Sb2", "space_group": "I4/mmm", "property": "Mössbauer parameters", "of": {"nucleus": "121Sb"}, "method": {"name": "r²SCAN", "program": "dft", "known_error": "In our tests its isomer shifts missed 16 measured ones by 0.5 mm/s on average, and its quadrupole couplings missed 83 measured ones of various elements, three of them Sb's, by 10% in the median."}, "notes": ["The parameters are for atoms at rest. Velocities are for the γ ray of 37.13 keV. The coupling is eQVzz, for the ground level's tabulated quadrupole moment Q of −543 mb (Stone, IAEA, INDC(NDS)-0833, 2021).", "The isomer shift is against InSb, from the density at the nucleus by a straight line that is fitted to the measured shifts of 16 sites. In our tests that line put InSb itself at +0.47 mm/s, and not at zero. How well it ranks similar crystals hasn't been tested.", "Spin–orbit coupling is left out, which can move the gradients at and beside Sb. In our tests it moved some heavy elements' by next to nothing, and Bi's in Bi₂Se₃ by over half."], "values": {"sites": {"Sb": {"isomer_shift_mm_per_s": 1.46, "quadrupole_coupling_mm_per_s": -3.76, "Vzz_1e21_V_per_m2": 8.58, "asymmetry": 0, "Vzz_axis": "along c (towards a neighbouring Sb)"}}}, "structure": {"cell": {"a": 4.422, "c": 10.698}, "sites": [["Mg", "2a", 0, 0, 0], ["Ru", "4d", 0, 0.5, 0.25], ["Sb", "4e", 0, 0, 0.3694]], "relaxed_in": "r²SCAN", "starting_structure": "a guess, made by putting other elements into a known structure and scaling its cell"}, "ground_state": {"method": "r²SCAN", "program": "dft", "energy_above_hull_meV_per_atom": 311, "magnetic_order": "none"}, "notes_on_the_results": {"notes": ["By Löwdin's projections, Sb's valence shell holds 1.57 s and 3.50 p electrons, of which the p orbital along the axis of Vzz holds 1.06 electrons, and the two across it 1.22 each on average. These counts move charge from anions to cations, so they compare only between sites with like neighbours, and to about 0.03 electron. In our tests an imbalance of under 0.2 electron followed the gradient poorly. In a few test crystals an s electron was worth about −19 mm/s of shift, and a p electron +1."]}, "run_times": {"this_property": ["r²SCAN single point with electric field gradients, 2 runs (5 atoms): 15 s (1,728 k-points) and 26 s (4,000 k-points) on 4 vCPUs (AMD EPYC).", "r²SCAN single point (5 atoms, 864 k-points): 15 s on 4 vCPUs (AMD EPYC).", "Together these used 3.7 vCPU-minutes."]}}